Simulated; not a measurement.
{"formula": "Ba6PtTi5O18", "space_group": "P3m1", "property": "lattice thermal conductivity", "of": {"temperature_K": 600}, "method": {"name": "the phonons' Boltzmann equation with three-phonon, four-phonon and isotope scattering, and wave-like tunnelling between branches, on forces from r²SCAN", "program": "The DFT code, phono3py 4.13 and FourPhonon 1.3, with our own scripts for the force constants", "known_error": "In our test of r²SCAN near 300 K on 7 crystals with such strongly damped phonons, it was typically a factor of 1.4 from the measured value, and mostly too low."}, "notes": ["The crystal is taken as perfectly ordered, and any mixing of its elements on one kind of site, as in a solid solution, would usually lower the conductivity, and greatly if their masses differ widely.", "The conductivity is a mean over directions, for the perfect lattice as it is at 0 K, whether or not that survives to this temperature.", "The force constants were fitted to the forces in 48 randomly displaced supercells, with Born charges found by perturbation theory with r²SCAN.", "The strongest bonds set the cubic forces' share, which says little of a loosely held atom.", "The carriers' medians are weighted by the heat that each mode carries, and that of the free path needn't be the product of the other two. These medians follow whichever modes still carry the heat, so more scattering can raise them.", "Branches are counted from the lowest at each wavevector.", "The phonons' mesh has 147 wavevectors, and a listed mode's share of the heat is that of all its equivalent wavevectors together. The modes nearest Γ also stand for the longer waves that the mesh misses, so their shares, and those of the lowest frequencies, depend on the mesh. The four-phonon rates are sampled at random, so the lifetime and share of a mode that is scattered mostly that way can be far off.", "Tunnelling between branches is in the conductivity, and is left out of the shares of the heat and of the medians.", "An element's sites are numbered in the order in which the structure lists them.", "Wavevectors q are in the reciprocal axes of the conventional cell.", "The values leave out spin–orbit coupling.", "The remaining notes are on the crystal's structure and ground state.", "In our tests on compounds of Rh, Ir, Pd, Pt or Au with oxygen or a halogen, the gap in r²SCAN was typically 30 to 50% narrower than HSE06's, which may itself be too wide.", "With spin–orbit coupling a gap in r²SCAN is usually too narrow, so it needn't be nearer the real one than the gap without."], "caution": "Some of these results are doubtful; see the notes after them.", "values": {"conductivity_W_per_m_K": 1.6, "conductivity_by_axis_W_per_m_K": {"a": 1.6, "b": 1.6, "c": 1.6}, "isotopically_pure_conductivity_W_per_m_K": 1.6, "conductivity_in_100_nm_grains_W_per_m_K": 1.5, "conductivity_by_axis_within_one_100_nm_grain_W_per_m_K": {"a": 1.6, "b": 1.6, "c": 1.5}, "frequency_below_which_heat_is_carried_in_100_nm_grains_cm-1": {"50%": 60, "90%": 219}, "percent_of_heat_by_the_lowest_three_branches_in_100_nm_grains": 46, "lattice_thermal_diffusivity_mm2_per_s": 0.56, "isochoric_heat_capacity_MJ_per_m3_K": 2.91, "heat_carriers": {"median_free_path_nm": 8.0, "median_speed_km_per_s": 2.9, "median_lifetime_ps": 2.6, "percent_of_heat_capacity_that_carries_half_the_heat": 0.43}, "frequency_below_which_heat_is_carried_cm-1": {"50%": 57, "90%": 209}, "percent_of_heat_by_frequency_cm-1": {"0 to 50": 36, "50 to 100": 40, "100 to 150": 5, "150 to 200": 7, "200 to 250": 5, "250 to 300": 2, "300 to 350": 2, "over 350": 4}, "percent_of_heat_by_branch": {"1": 18, "2": 28, "3": 3, "4": 8, "5": 17, "6": 1, "7 to 90": 26}, "modes_that_carry_the_most_heat": [{"branch": 2, "at": "q = (1/7, 0, 1/3)", "equivalent_wavevectors": 6, "frequency_cm-1": 44, "speed_km_per_s": 3.2, "lifetime_ps": 9.2, "percent_of_heat": 8.2}, {"branch": 1, "at": "q = (1/7, 0, 0)", "equivalent_wavevectors": 6, "frequency_cm-1": 30, "speed_km_per_s": 3.0, "lifetime_ps": 8.7, "percent_of_heat": 8.1}, {"branch": 2, "at": "q = (0, 1/7, 1/3)", "equivalent_wavevectors": 6, "frequency_cm-1": 44, "speed_km_per_s": 3.2, "lifetime_ps": 7.5, "percent_of_heat": 6.8}, {"branch": 5, "at": "q = (0, 0, 1/3)", "equivalent_wavevectors": 2, "frequency_cm-1": 50, "speed_km_per_s": 5.9, "lifetime_ps": 5.9, "percent_of_heat": 6.7}, {"branch": 2, "at": "q = (1/7, 0, 0)", "equivalent_wavevectors": 6, "frequency_cm-1": 33, "speed_km_per_s": 3.2, "lifetime_ps": 4.7, "percent_of_heat": 5.2}, {"branch": 5, "at": "q = (1/7, 0, 1/3)", "equivalent_wavevectors": 6, "frequency_cm-1": 71, "speed_km_per_s": 4.7, "lifetime_ps": 2.7, "percent_of_heat": 5.1}, {"branch": 5, "at": "q = (0, 1/7, 1/3)", "equivalent_wavevectors": 6, "frequency_cm-1": 72, "speed_km_per_s": 4.4, "lifetime_ps": 2.4, "percent_of_heat": 4.1}, {"branch": 4, "at": "q = (1/7, 0, 0)", "equivalent_wavevectors": 6, "frequency_cm-1": 56, "speed_km_per_s": 5.0, "lifetime_ps": 1.2, "percent_of_heat": 3.2}], "heat_capacity_weighted_anharmonic_linewidth_percent_of_frequency": 8.0, "cubic_forces_at_classical_thermal_displacements_percent_of_harmonic": 20, "four_phonon_percent_of_heat_carrying_phonons_scattering": 22, "tunnelling_percent_of_conductivity": 53}, "structure": {"cell": {"a": 5.732, "c": 14.091}, "sites": [["Ba", "1a", 0, 0, 0], ["Ba", "1a", 0, 0, 0.3074], ["Ba", "1b", "1/3", "2/3", 0.1535], ["Ba", "1b", "1/3", "2/3", 0.6533], ["Ba", "1c", "2/3", "1/3", 0.4965], ["Ba", "1c", "2/3", "1/3", 0.8077], ["Pt", "1a", 0, 0, 0.7487], ["Ti", "1a", 0, 0, 0.5526], ["Ti", "1b", "1/3", "2/3", 0.3987], ["Ti", "1b", "1/3", "2/3", 0.9012], ["Ti", "1c", "2/3", "1/3", 0.0541], ["Ti", "1c", "2/3", "1/3", 0.2448], ["O", "3d", 0.1664, 0.8336, 0.4882], ["O", "3d", 0.1707, 0.8293, 0.8313], ["O", "3d", 0.4973, 0.5027, 0.3281], ["O", "3d", 0.5, 0.5, 0.9908], ["O", "3d", 0.8161, 0.1839, 0.1596], ["O", "3d", 0.8487, 0.1513, 0.6566]], "relaxed_in": "r²SCAN", "starting_structure": "a calculated one from the Materials Project"}, "ground_state": {"method": "r²SCAN", "program": "dft", "energy_above_hull_meV_per_atom": 0, "magnetic_order": "none"}, "notes_on_the_results": {"notes": ["The conductivity would be 16% higher without four-phonon scattering, and unchanged in the relaxation-time approximation.", "Our own correction for the longest sound waves, which phono3py's mesh samples poorly, gives 10% of the conductivity.", "The grains' walls are taken to scatter every phonon. The conductivity in grains includes 0.87 W/(m K) of tunnelling, which was calculated again with the walls' scattering added to the modes' widths. The values by axis within one grain include tunnelling.", "Tunnelling isn't calculated again for the mean values without four-phonon scattering and with one isotope of each element, but is held at 0.87 W/(m K).", "By the fitted force constants, the lowest optical mode at Γ is 48 cm⁻¹, moving the atoms mostly perpendicular to c, with 50% of its kinetic energy on Ba (27% on Ba2 and 10% on Ba6), 27% on Ti (13% on Ti5) and 14% on Pt; and the lowest mode of the waves that double the cell, at A, is 32 cm⁻¹, moving the atoms mostly perpendicular to c, with 60% of its kinetic energy on Ba (25% on Ba2 and 17% on Ba3), 23% on Ti (10% on Ti5) and 15% on O. Under 40 cm⁻¹ the fit can be off by tens of cm⁻¹, and can hide a weak instability. A mode can be low because its atoms are heavy, so these shares needn't show which atom is held most loosely.", "At 600 K its phonons are strongly damped. Heat then also shifts their frequencies, which is left out, and can change the value by a third or more.", "A separate calculation of its harmonic spectrum, by frozen waves, found no imaginary mode at its own wavevectors."]}, "run_times": {"this_property": ["Drawing of randomly displaced supercells: 3 s on 4 vCPUs (AMD EPYC).", "r²SCAN single point, 52 runs: from 10 s (90 atoms, 4 k-points) to 98 s (150 atoms, 6 k-points) on 16 vCPUs, summing to 23 min.", "r²SCAN DFPT permittivity and Born charges with their ground state (30 atoms, 50 k-points, further k-points of its own for the field's response): 5 s on one H100 GPU.", "phono3py and FourPhonon, phonon Boltzmann transport with three-phonon scattering and randomly sampled four-phonon processes, after a fit of force constants to given forces (30 atoms, 147 three-phonon q-points): 4.7 min on 16 vCPUs (AMD EPYC).", "Together these used 7.4 vCPU-hours and 5 s of an H100."]}}